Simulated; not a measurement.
{"formula": "C14H30CuN8O2S2", "space_group": "P-1", "property": "relaxed structure and formation energy", "method": {"name": "r²SCAN+rVV10", "program": "dft", "known_error": "On molecular and organic crystals with hydrogen in our tests, none with a Hubbard U, it put 14 formation energies 0.1 eV per atom below their measured enthalpies, and made volumes 5% too small, on average. Its competing phases and elements may have used any of our builds. Put on one zero, their energies agreed within 0.13 meV per atom in nine of ten, but about one magnetic run in fifty ended in another state."}, "notes": ["The hull is built from a list of measured and predicted phases of these elements, in the same method. Most of those were relaxed by a learned potential and then loosely by DFT, which in a few left the potential's cell as it was.", "In our tests the cohesive energies of 22 transition metals missed by 0.4 eV per atom on average, and a compound carries its elements' errors in proportion.", "The formation energy leaves out zero-point energy, which matters with so much hydrogen, and in our tests those of compounds rich in N–H bonds lay 0.06 to 0.19 eV per atom below their measured enthalpies.", "The cohesive energy is relative to free atoms, and not to free molecules.", "An organic compound can lie far above the hull and still keep, since its bonds change only over high barriers.", "The groups are judged by their atoms' distances, and leave out bonds to metals.", "A label such as C1 counts that element's sites, in the structure's order.", "The formation energy is relative to fcc Cu, graphite, O₂ molecules, N₂ molecules, H₂ molecules and orthorhombic S₈.", "Our list of phases has no other structure of this formula, so none was compared.", "Without a U, the gap in r²SCAN+rVV10 of a compound with moments on an open d shell can be several times too narrow.", "r²SCAN+rVV10 can choose the wrong magnetic order, or give one to a crystal that really has none."], "caution": "Some of these results are doubtful; see the notes after them.", "values": {"formation_energy_eV_per_atom": -0.172, "energy_above_hull_meV_per_atom": 180, "cohesive_energy_eV_per_atom": 4.25, "band_gap_eV": 1.48, "gap_is_direct": false, "least_direct_gap_eV": 1.99, "density_g_per_cm3": 1.59, "volume_Å3_per_atom": 8.59, "magnetic_order": "ferromagnetic", "kind_of_order_is_decided_in_this_method": false, "net_moment_μB_per_formula_unit": 1.0, "covalent_groups_of_non_metals_per_formula_unit": {"C12H30N6O2": 1, "CNS": 2}, "dimensions_of_bonding": 0, "is_polar": false, "nearest_neighbours_Å": {"O–H": 0.99, "N–H": 1.03, "C–H": 1.09, "C–N": 1.17, "C–S": 1.64, "Cu–N": 2.0}, "neighbours": {"Cu": "4 N (2 at 2.00 and 2 at 2.02 Å) and 2 S at 2.90 Å [CuN₄S₂ octahedron, uneven bonds, angles 85 to 95°]", "C1 and C2": "2 H at 1.09 to 1.10 Å (109° apart) and 2 N at 1.43 to 1.49 Å (N–C–N 113°)", "C3, C4 and C5": "2 H at 1.09 to 1.10 Å (106 to 109° apart), 1 N at 1.46 to 1.48 Å and 1 C at 1.51 to 1.53 Å (N–C–C 107 to 113°)", "C6": "2 H at 1.09 and 1.10 Å (108° apart), 1 O at 1.42 Å and 1 C at 1.53 Å (O–C–C 110°)", "C7": "1 N at 1.17 Å and 1 S at 1.64 Å (N–C–S 179°)", "O": "1 H at 0.99 Å and 1 C at 1.42 Å", "N1 and N2": "1 H at 1.03 Å, 2 C at 1.48 to 1.49 Å (C–N–C 113 to 114°) and 1 Cu at 2.00 to 2.02 Å", "N3": "3 C (1 at 1.43, 1 at 1.44 and 1 at 1.46 Å)", "N4": "1 C at 1.17 Å", "H1, H2, H3, H4, H5, H6, H7, H8, H11, H12, H13 and H14": "1 C at 1.09 to 1.10 Å", "H9": "1 N at 1.03 Å, facing 1 O at 2.02 Å (N–H···O 137°)", "H10": "1 N at 1.03 Å, facing 1 S at 2.37 Å (N–H···S 152°)", "H15": "1 O at 0.99 Å, facing 1 N at 1.74 Å (O–H···N 176°)", "S": "1 C at 1.64 Å and 1 Cu at 2.90 Å (C–S–Cu 118°)"}, "shortest_distances_of_other_pairs_Å": {"Cu–C": 2.81}, "lowest_mixture_of_other_formulas": [{"formula": "(NH4)2S", "space_group": "Fm-3m", "share_of_atoms": 0.257, "formation_energy_eV_per_atom": -0.377, "structure_is_from": "OQMD"}, {"formula": "C", "share_of_atoms": 0.243}, {"formula": "NH3", "space_group": "P2_13", "share_of_atoms": 0.234, "formation_energy_eV_per_atom": -0.365, "structure_is_from": "the Materials Project"}, {"formula": "NH3·H2O", "space_group": "Pbca", "share_of_atoms": 0.205, "formation_energy_eV_per_atom": -0.675}, {"formula": "NH4CH2O2N", "space_group": "Ibam", "share_of_atoms": 0.032, "formation_energy_eV_per_atom": -0.731, "structure_is_from": "the Materials Project"}, {"formula": "Cu3S2", "space_group": "P-42_1m", "share_of_atoms": 0.029, "formation_energy_eV_per_atom": -0.267, "structure_is_by_analogy": true}], "energy_above_that_mixture_meV_per_atom": 180}, "structure": {"cell": {"a": 6.943, "b": 9.193, "c": 9.402, "alpha": 112.72, "beta": 106.79, "gamma": 103.03}, "sites": [["Cu", "1a", 0, 0, 0], ["C", "2i", 0.0252, 0.04, 0.3355], ["C", "2i", 0.026, 0.7703, 0.1497], ["C", "2i", 0.0324, 0.2848, 0.2812], ["C", "2i", 0.0303, 0.6793, 0.8664], ["C", "2i", 0.2904, 0.2207, 0.7829], ["C", "2i", 0.3527, 0.391, 0.7832], ["C", "2i", 0.4312, 0.7823, 0.6078], ["O", "2i", 0.4224, 0.5426, 0.1771], ["N", "2i", 0.0559, 0.2303, 0.0154], ["N", "2i", 0.055, 0.9024, 0.79], ["N", "2i", 0.0579, 0.1418, 0.7353], ["N", "2i", 0.36, 0.7131, 0.4589], ["H", "2i", 0.0186, 0.3618, 0.8756], ["H", "2i", 0.0358, 0.4579, 0.1795], ["H", "2i", 0.0217, 0.9046, 0.5601], ["H", "2i", 0.032, 0.6544, 0.6283], ["H", "2i", 0.2025, 0.089, 0.3848], ["H", "2i", 0.2033, 0.8318, 0.2078], ["H", "2i", 0.2096, 0.3334, 0.3478], ["H", "2i", 0.2075, 0.7287, 0.9336], ["H", "2i", 0.221, 0.2977, 0.0733], ["H", "2i", 0.2204, 0.9388, 0.828], ["H", "2i", 0.2528, 0.3748, 0.6597], ["H", "2i", 0.3245, 0.4847, 0.8806], ["H", "2i", 0.3303, 0.1324, 0.6893], ["H", "2i", 0.3943, 0.2402, 0.9075], ["H", "2i", 0.3999, 0.6085, 0.278], ["S", "2i", 0.4679, 0.1195, 0.1845]], "relaxed_in": "r²SCAN+rVV10", "before_relaxation": {"source": "a measured one from the Crystallography Open Database", "space_group": "P-1", "cell": {"a": 7.118, "b": 9.328, "c": 9.483, "alpha": 111, "beta": 106.8, "gamma": 103.85}, "sites": [["Cu", "1a", 0, 0, 0], ["C", "2i", 0.0112, 0.0323, 0.3268], ["C", "2i", 0.0161, 0.7714, 0.1507], ["C", "2i", 0.0234, 0.2743, 0.2699], ["C", "2i", 0.0302, 0.6871, 0.8749], ["C", "2i", 0.2965, 0.2243, 0.786], ["C", "2i", 0.3537, 0.3869, 0.7776], ["C", "2i", 0.4413, 0.7785, 0.6149], ["O", "2i", 0.4268, 0.5451, 0.1849], ["N", "2i", 0.058, 0.2262, 0.0124], ["N", "2i", 0.0622, 0.9092, 0.7989], ["N", "2i", 0.0688, 0.145, 0.7393], ["N", "2i", 0.3684, 0.7123, 0.4762], ["H", "2i", 0.0241, 0.3433, 0.8688], ["H", "2i", 0.0313, 0.4319, 0.1638], ["H", "2i", 0.033, 0.9218, 0.585], ["H", "2i", 0.0402, 0.6776, 0.6571], ["H", "2i", 0.1652, 0.0751, 0.3752], ["H", "2i", 0.17, 0.8236, 0.2045], ["H", "2i", 0.1762, 0.32, 0.333], ["H", "2i", 0.1831, 0.7255, 0.9329], ["H", "2i", 0.2015, 0.282, 0.0631], ["H", "2i", 0.206, 0.9436, 0.8358], ["H", "2i", 0.2705, 0.3687, 0.6672], ["H", "2i", 0.3198, 0.465, 0.8558], ["H", "2i", 0.3389, 0.1491, 0.7124], ["H", "2i", 0.3753, 0.2443, 0.898], ["H", "2i", 0.405, 0.595, 0.2655], ["S", "2i", 0.4661, 0.1146, 0.1848]]}}, "measured": ["Measured at an unlisted temperature: a = 7.118 Å, b = 9.328 Å, c = 9.483 Å, α = 111.00°, β = 106.80° and γ = 103.85° (Shen, Acta Crystallographica C, 2002; COD 2013064). The relaxed volume is 5.7% smaller. In the measured cell, the relaxed fractional coordinates put every atom but H within 0.17 Å of its measured place, and every H within 0.26 Å. A measured place of H is often rough, above all where it was found with X-rays, which hardly see H and put it too near the atom that it is bonded to. One C atom's nearest N in the measured crystal lies at 1.12 Å, and in the relaxed one those two lie 1.17 Å apart. Either the calculation or the measurement may be at fault, since published coordinates are often much less sure than the cell."], "notes_on_the_results": {"notes": ["DFT reaches this structure both by itself and after a learned potential has taken the relaxation's first steps. No distortion of lower symmetry was looked for, except any that an order of spins or orbitals brings, so the crystal may be unstable against one.", "Another state ties with parallel spins, which are shown by convention.", "The lowest orders that were compared lie within 1 meV per magnetic atom of each other, so in this method the crystal would order only below about 10 K, if at all, unless other pairs of spins couple more strongly.", "Its volume ends 6% smaller than in the measured structure from which it began. The calculation leaves out thermal and zero-point expansion.", "The strongest bonds, judged by their lengths, form separate CuC₁₄O₂N₈H₃₀S₂ groups, and the shortest contact between those is N–H at 1.74 Å. Between atoms other than H it is O–N at 2.72 Å.", "The magnetic order is undecided, since the lowest states are too close to rank with confidence.", "The gap depends on the order: in r²SCAN+rVV10 and on the same k-points, another state, with opposed spins and no net moment, has a gap that is 0.11 eV wider.", "The band gap runs from the top of the valence bands at the zone-boundary point k = (−0.5, 0.5, 0.5) in the majority spin to the bottom of the conduction bands at Γ in the other. The least direct gap within one spin lies at Γ. Here k is in the reciprocal axes of the conventional cell."]}, "run_times": {"relaxation_and_ground_state": ["The learned potential PET-MAD, first guess at the structure, which DFT may not use (57 atoms): 44 s on 4 vCPUs (AMD EPYC).", "r²SCAN+rVV10 single point, 16 runs: from 6 s (57 atoms, 18 k-points, light settings) to 27 s (57 atoms, 36 k-points, spin-polarised) on 16 vCPUs (AMD EPYC), summing to 3.5 min.", "r²SCAN+rVV10 relaxation, 5 runs (spin-polarised): from 33 s (57 atoms, 18 k-points, 9 steps) to 65 s (57 atoms, 36 k-points, 12 steps) on 16 vCPUs (AMD EPYC), summing to 4.4 min.", "r²SCAN+rVV10 single point with band energies, 2 runs (57 atoms, 96 k-points, spin-polarised): 44 s (bands at 29 k-points) and 61 s (bands at 93 k-points) on 16 vCPUs (AMD EPYC).", "Together these used 2.6 vCPU-hours."]}}